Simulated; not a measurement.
{"formula": "C5H7BrO2Pd", "space_group": "P-1", "property": "effective masses", "method": {"name": "r²SCAN+rVV10 without spin–orbit coupling or phonons, as the bare bands' conductivity masses, averaged over each edge's carriers at 300 K", "program": "The DFT code and BoltzTraP2 26.3.1"}, "notes": ["A carrier's mass is the harmonic mean over directions.", "The distance to the next band is the least at one k-point, among the states within 0.1 eV of the edge.", "Values are capped at 50 mₑ. A heavier mass is only rough, and the interpolation's noise can make it far too light.", "Coordinates of k are in the reciprocal axes of the conventional cell.", "The remaining notes are on the crystal's structure and ground state.", "In a crystal of molecules, the gap in r²SCAN+rVV10 was typically 35 to 45% narrower than by G₀W₀ in our tests."], "caution": "Some of these results are doubtful; see the notes after them.", "structure": {"cell": {"a": 4.87, "b": 6.051, "c": 12.05, "alpha": 84.97, "beta": 80.33, "gamma": 85.82}, "sites": [["Pd", "2i", 0.1592, 0.1031, 0.1075], ["H", "2i", 0.0692, 0.3951, 0.2728], ["H", "2i", 0.2183, 0.5144, 0.5571], ["H", "2i", 0.2594, 0.2866, 0.4684], ["H", "2i", 0.4187, 0.9422, 0.2669], ["H", "2i", 0.436, 0.271, 0.5857], ["H", "2i", 0.3676, 0.7477, 0.8753], ["H", "2i", 0.4077, 0.5073, 0.1032], ["C", "2i", 0.0121, 0.0245, 0.6415], ["C", "2i", 0.2309, 0.0517, 0.2769], ["C", "2i", 0.2396, 0.2803, 0.2404], ["C", "2i", 0.2466, 0.3351, 0.5541], ["C", "2i", 0.4295, 0.3411, 0.1433], ["O", "2i", 0.0048, 0.2465, 0.6255], ["O", "2i", 0.1999, 0.9028, 0.5967], ["Br", "2i", 0.1225, 0.2246, 0.9048]], "relaxed_in": "r²SCAN+rVV10", "starting_structure": "a measured one from the Crystallography Open Database"}, "values": {"electron_mass_mₑ": 2.3, "electron_masses_by_direction_mₑ": {"at 3° from [110]": 0.85, "at 3° from [1−11]": 17, "at 30° from [1−1−1]": 26}, "electron_density_of_states_mass_mₑ": 5.8, "effective_density_of_conduction_states_at_300_K_per_cm3": 3.5e+20, "conduction_bottom_at": "near k = (−0.12, 0.16, 0.13)", "distance_to_the_next_conduction_band_eV": 0.11, "hole_mass_mₑ": 3.3, "hole_masses_by_direction_mₑ": {"at 18° from the normal to the bc plane": 1.3, "at 16° from b": 8.0, "normal to the ab plane": "over 50"}, "hole_density_of_states_mass_mₑ": 4.6, "effective_density_of_valence_states_at_300_K_per_cm3": 2.5e+20, "valence_top_at": "zone-boundary point k = (0, 0.5, 0)", "distance_to_the_next_valence_band_eV": 0.07}, "ground_state": {"method": "r²SCAN+rVV10", "program": "dft", "energy_above_hull_meV_per_atom": 204, "magnetic_order": "none"}, "notes_on_the_results": {"notes": ["Holes, whose edge lies at the zone-boundary point k = (0, 0.5, 0): 1.26 mₑ at 18° from the normal to the bc plane, 7.97 at 16° from b and 300 normal to the ab plane, with a harmonic mean of 3.25. Their density-of-states mass, with all bands and valleys, is 4.60 mₑ. At the edge's own wavevector, the next band lies 0.13 eV lower. Among the states within 0.1 eV of the edge, that vertical distance falls to about 0.07 eV."], "on_the_method": {"known_error": "We have no test on crystals of molecules or on bands as narrow as its holes', whose masses depend strongly on the functional, and whose real carriers often hop as small polarons."}}, "run_times": {"this_property": ["r²SCAN+rVV10 single point with band energies, 6 runs (32 atoms, 32 k-points): from 5 s (bands at 1 k-point) to 21 s (bands at 320 k-points) on 16 vCPUs (AMD EPYC), summing to 80 s.", "BoltzTraP2, band interpolation and Boltzmann transport (32 atoms, 6 bands, 617 irreducible k-points): 7 s on 4 vCPUs (AMD EPYC).", "Together these used 22 vCPU-minutes."]}}